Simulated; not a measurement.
{"formula": "TmFeO3", "space_group": "Pnma", "property": "band gap and magnetic moments under pressure", "method": {"name": "r²SCAN+U (U = 2.5 eV on Fe), from cells of slightly less and more volume with the shape and atoms relaxed, at 0 K", "program": "our DFT code", "known_error": "In our tests of r²SCAN on nine mostly stiff crystals without moments, the gap's dE/d ln V was on average 1.0 eV from the measured one and its dE/dP 7 meV per GPa, though a soft crystal's error per GPa can be many times that, and those tests say nothing of a magnet's slopes; none of those tests used our PAW files with 4f in the core."}, "notes": ["The remaining notes are on the crystal's structure and ground state.", "Tm is calculated as trivalent, with its 4f electrons held in the core, so their moment and levels are left out. Its PAW file is pslibrary's, regenerated with an added f projector that was set by agreement with VASP.", "Tm's empty 4f level may really lie below the conduction band, and narrow the gap.", "In our tests on oxides, the gap in r²SCAN with a U missed measured ones by 0.5 eV on average, and was about as often too wide as too narrow.", "r²SCAN+U can choose the wrong magnetic order, or give one to a crystal that really has none."], "caution": "Some of these results are doubtful; see the notes after them.", "structure": {"cell": {"a": 5.558, "b": 7.574, "c": 5.207}, "sites": [["Tm", "4c", 0.0724, 0.25, 0.4781], ["Fe", "4a", 0, 0, 0], ["O", "4c", 0.4532, 0.25, 0.6227], ["O", "8d", 0.1934, 0.5626, 0.6898]], "relaxed_in": "r²SCAN+U (U = 2.5 eV on Fe)", "starting_structure": "a measured one from the Crystallography Open Database"}, "values": {"gap_slope_with_pressure_meV_per_GPa": null, "gap_slope_with_log_volume_eV": null, "least_direct_gap_slope_with_log_volume_eV": null, "log_moment_slope_with_log_volume": 0.13, "hydrostatic_bulk_modulus_GPa": 198}, "ground_state": {"method": "r²SCAN+U", "program": "our DFT code", "energy_above_hull_meV_per_atom": 0, "band_gap_eV": 2.71, "magnetic_order_without_4f_moments": "antiferromagnetic"}, "notes_on_the_results": {"notes": ["With 2% less and more volume (steps of 0.02 in ln V), and the shape and atoms relaxed, in the same magnetic order, the pressure changes by +4.14 and −3.79 GPa, which is a bulk modulus of 198 GPa. Each 1% of volume changes a by 0.22%, b by 0.44% and c by 0.34%.", "The r²SCAN+U gap changes by −16 meV when squeezed and by +8 meV when stretched. Those make no single slope. The squeezed side alone gives a dE/d ln V of 0.80 eV and the stretched side 0.38, and neither counts as a result.", "The least direct gap changes by −16 meV when squeezed and by +8 meV when stretched. Those make no single slope. The squeezed side alone gives a dE/d ln V of 0.80 eV and the stretched side 0.38, and neither counts as a result.", "The integral of the spin density's size, which is 0.89 μB per atom, changes by −0.26% when squeezed and by +0.24% when stretched, so d ln m/d ln V is 0.13."]}, "run_times": {"this_property": ["Our DFT code, r²SCAN+U relaxation in a fixed cell, 8 runs (20 atoms, 200 k-points, spin-polarised): from 27 s (2 steps) to 65 s (5 steps) on 16 vCPUs (AMD EPYC), summing to 5.2 min.", "Our DFT code, r²SCAN+U single point with band energies, 3 runs (20 atoms, 200 k-points, spin-polarised): from 26 s (bands at 54 k-points) to 33 s (bands at 75 k-points) on 16 vCPUs (AMD EPYC), summing to 90 s.", "Together these used 1.8 vCPU-hours."]}}